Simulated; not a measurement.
{"formula": "Zr3Cu4Si4", "space_group": "Immm", "property": "band gap", "method": {"name": "HSE06, without phonons or spin–orbit coupling", "program": "dft", "known_error": "In our tests HSE06 closed several narrow gaps, of up to 0.3 eV, and an optical one of 0.75 eV. A zero can also be false where the real crystal has a lower symmetry."}, "structure": {"cell": {"a": 3.926, "b": 6.375, "c": 13.059}, "sites": [["Zr", "2a", 0, 0, 0], ["Zr", "4j", 0.5, 0, 0.3749], ["Cu", "8l", 0, 0.3083, 0.3304], ["Si", "4h", 0, 0.1906, 0.5], ["Si", "4i", 0, 0, 0.2156]], "relaxed_in": "r²SCAN", "starting_structure": "a calculated one from the Materials Project"}, "values": {"band_gap_eV": 0.0}, "ground_state": {"method": "r²SCAN", "program": "dft", "energy_above_hull_meV_per_atom": 0, "band_gap_eV": 0.0, "magnetic_order": "none"}, "run_times": {"this_property": ["HSE06 single point with band energies (11 atoms, 135 k-points, bands at 7 k-points): 3.7 min on 16 vCPUs (AMD EPYC)."]}}